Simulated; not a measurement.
{"formula": "MgCrF5", "space_group": "P2_12_12_1", "property": "effective masses", "method": {"name": "r²SCAN+U without spin–orbit coupling or phonons, as the bare bands' conductivity masses, averaged over each edge's carriers at 300 K", "program": "The DFT code and BoltzTraP2 26.3.1"}, "notes": ["A carrier's mass is the harmonic mean over directions.", "The distance to the next band is the least at one k-point, among the states within 0.1 eV of the edge.", "A density-of-states mass is that of one band with both spins which would hold as many carriers.", "The moments are held in their order, which a real crystal may have lost at 300 K. Another order, even of nearly the same energy, can halve or double a heavy mass.", "These masses can depend strongly on the U, and with the same U two codes differed by a quarter in one of our tests. Real carriers in such a crystal may hop as small polarons, which are left out.", "Coordinates of k are in the reciprocal axes of the conventional cell.", "The remaining notes are on the crystal's structure and ground state.", "In our tests on five chlorides and bromides, the gap in r²SCAN with a U was up to 1.5 eV too narrow. We have tested no fluoride, whose gap may be several eV too narrow.", "r²SCAN+U can choose the wrong magnetic order, or give one to a crystal that really has none."], "caution": "Some of these results are doubtful; see the notes after them.", "structure": {"cell": {"a": 4.754, "b": 5.442, "c": 12.291}, "sites": [["Mg", "4a", 0.2451, 0.1604, 0.1128], ["Cr", "4a", 0.2414, 0.8487, 0.8974], ["F", "4a", 0.071, 0.5511, 0.8631], ["F", "4a", 0.0717, 0.8438, 0.0471], ["F", "4a", 0.0716, 0.5326, 0.6405], ["F", "4a", 0.0868, 0.8482, 0.4516], ["F", "4a", 0.1008, 0.1216, 0.2592]], "relaxed_in": "r²SCAN+U (U = 1 eV on Cr)", "starting_structure": "a guess, made by putting other elements into another crystal's structure, and relaxing or resizing it with learned potentials"}, "values": {"electron_mass_mₑ": 9.8, "electron_masses_by_direction_mₑ": {"along c": 6.9, "along a": 7.9, "along b": 29}, "electron_density_of_states_mass_mₑ": 5.4, "effective_density_of_conduction_states_at_300_K_per_cm3": 3.2e+20, "conduction_bottom_at": "Γ", "distance_to_the_next_conduction_band_of_its_spin_eV": 0.0, "distance_to_the_conduction_bottom_of_the_other_spin_eV": 1.2, "hole_mass_mₑ": 25, "hole_masses_by_direction_mₑ": {"along b": 18, "along c": 31, "along a": 32}, "hole_density_of_states_mass_mₑ": 20, "effective_density_of_valence_states_at_300_K_per_cm3": 2.3e+21, "valence_top_at": "near k = (0.28, 0.41, 0)", "distance_to_the_next_valence_band_of_its_spin_eV": 0.0, "distance_to_the_valence_top_of_the_other_spin_eV": 1.97}, "ground_state": {"method": "r²SCAN+U", "program": "dft", "energy_above_hull_meV_per_atom": 43, "magnetic_order": "ferromagnetic", "kind_of_order_is_decided_in_this_method": false}, "notes_on_the_results": {"notes": ["The valence band comes within 0.02 eV of its top at Γ too.", "The interpolation failed our checks on a uniform k-mesh of 180 points, so these masses are from one of 432, with any finer points near the band edges.", "The remaining notes are on the crystal's structure and ground state.", "The magnetic order is undecided, since the lowest states are too close to rank with confidence.", "The gap depends on the order: in r²SCAN+U and on the same k-points, another state, with opposed spins and no net moment, has a gap that is 0.09 eV wider."], "on_the_method": {"known_error": "We have no test on magnets or on bands as narrow as its electrons' and holes', whose masses depend strongly on the functional and the U, and whose real carriers often hop as small polarons."}}, "run_times": {"this_property": ["r²SCAN+U single point with band energies, 14 runs (28 atoms, 120 k-points, spin-polarised): from 16 s (bands at 2 k-points) to 3.8 min (bands at 320 k-points) on 16 vCPUs, summing to 18 min.", "BoltzTraP2, band interpolation and Boltzmann transport (28 atoms, 16 bands, 222 irreducible k-points): 7 s on 4 vCPUs (Intel Xeon).", "BoltzTraP2, band interpolation and Boltzmann transport (28 atoms, 16 bands, 959 irreducible k-points): 73 s on 32 vCPUs (AMD EPYC).", "Together these used 5.3 vCPU-hours."]}}